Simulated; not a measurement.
{"formula": "Ca9Bi3N2", "space_group": "P-3m1", "property": "orbital make-up of the electronic states", "method": {"name": "r²SCAN+rVV10, with Löwdin's projections of the states", "program": "our DFT code", "known_error": "In our tests on 61 crystals, our DFT code and VASP agreed within 0.05 eV on a centre and 1 point on a share nine times in ten, but another choice of orbitals often changes a share by 10 to 60% of itself, and typically moves a centre by 0.1 eV, or by 0.3 for an early metal's d and 0.7 for a metal's p."}, "notes": ["Our DFT code projects the states on free atoms' orbitals, made orthogonal by Löwdin's method, and our own script averages over energy, so counts and shares are approximate.", "A shell's centre is the mean energy of the middle 80% of its filled states, over all its element's atoms, and its marks are the means around their 10% and 90% points. Its count includes its share of the bonds, so a formally empty shell has one too.", "What a shell has below the lowest energy that is counted, as in the 2s bands of N, O and F, is left out, so its count can be short.", "Energies are from the Fermi level, and states are counted down to −12 eV, or −17 for Bi 6s. A shell may have gaps between its marks, so its centre is a mean and needn't be a level. Weight in a distant band can pull a mark far out, and the centre too.", "Densities of states are of both spins, and are converged to about 5%, except beside narrow peaks and in dips. Those at the Fermi level are averaged over about 0.1 eV, so beside a steep edge they take in its tail.", "The rest of the states lies in shells that aren't named, such as most elements' outer s, or in no orbital, as between the atoms. Most metals' empty p shells aren't projected on, so their neighbours' counts and shares take in part of that weight.", "The empty d shell of Ca is projected on for the shares, and not for the counts.", "The d shell of Ca is wide enough to take in part of the neighbours' states, so its weight at the Fermi level can be too high.", "These states are calculated without spin–orbit coupling, which would split Bi 6p."], "values": {"filled_shells": {"Bi 6s": {"electrons_per_atom": 1.8, "centre_eV": -11.88, "lower_mark_eV": -12.0, "upper_mark_eV": -11.1}, "Bi 6p": {"electrons_per_atom": 4.9, "centre_eV": -3.41, "lower_mark_eV": -4.6, "upper_mark_eV": -2.6}, "N 2p": {"electrons_per_atom": 4.9, "centre_eV": -3.54, "lower_mark_eV": -4.5, "upper_mark_eV": -2.9}}, "states_at_the_fermi_level_per_eV_per_atom": 0.23, "mean_states_per_eV_per_atom_in_ranges_from_the_fermi_level": {"−1.5 to 0 eV": 0.14, "−0.3 to 0 eV": 0.16, "0 to 0.3 eV": 0.47, "0 to 1.5 eV": 0.99}, "shares_at_the_fermi_level_percent": {"Ca 3d": 74, "Bi 6p": 3, "Bi 6s": 2, "N 2p": 1, "the rest": 20}, "states_at_the_fermi_level_per_eV_per_atom_of_its_element": {"Ca 3d": 0.26, "Bi 6s": 0.019, "Bi 6p": 0.035, "N 2p": 0.014}}, "structure": {"cell": {"a": 6.964, "c": 8.534}, "sites": [["Ca", "3e", 0.5, 0, 0], ["Ca", "6i", 0.1731, 0.8269, 0.3241], ["Bi", "1a", 0, 0, 0], ["Bi", "2d", "1/3", "2/3", 0.6644], ["N", "2d", "1/3", "2/3", 0.1666]], "relaxed_in": "r²SCAN+rVV10", "starting_structure": "a calculated one from the Alexandria database"}, "ground_state": {"method": "r²SCAN+rVV10", "program": "our DFT code", "energy_above_hull_meV_per_atom": 33, "magnetic_order": "none"}, "notes_on_the_results": {"notes": ["Within 1.5 eV of the Fermi level the density of states, per eV and atom and averaged over about 0.1 eV, is highest (1.33) at +1.45 eV. Unaveraged, it is under 0.002, as in a gap or a very light band, from about −1.12 to −0.77 eV."]}, "run_times": {"this_property": ["Our DFT code, r²SCAN+rVV10 single point with density of states, 2 runs (14 atoms, 144 k-points, 968-point k-mesh for the density of states): 31 to 32 s each on 16 vCPUs (AMD EPYC).", "Of these, the runs added for the analysis of the shells (methods run: r²SCAN+rVV10) used 8.5 vCPU-minutes.", "Of these, the runs added for the analysis of the Fermi level (methods run: r²SCAN+rVV10) used 8.3 vCPU-minutes.", "A calculation may also rest on runs that weren't added for it."]}}